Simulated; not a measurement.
{"formula": "NbPd2Al3", "space_group": "P4/mmm", "property": "electric field gradients and quadrupole couplings", "method": {"name": "r²SCAN", "program": "our DFT code", "known_error": "In our tests on 74 crystals, 83 quadrupole couplings of various elements lay typically 10% from the measured ones, and within 25% four times in five, though small ones can be far off."}, "notes": ["The gradients are for atoms at rest. Vzz is the tensor's principal value of largest size. A coupling is the size of eQVzz/h, for the isotope's tabulated quadrupole moment Q (Stone, IAEA, INDC(NDS)-0833, 2021). A site's number counts its element's sites in the structure's order.", "The gradient at Pd is what is left of large parts that cancel. In our repeats of gradients over 0.3 × 10²¹ V/m² that passed our other checks, our DFT code's and VASP's sizes differed by over a quarter at 3 of 36 sites of Pd and 12 of 55 of Pt."], "caution": "Some of these results are doubtful; see the notes after them.", "structure": {"cell": {"a": 2.955, "c": 10.311}, "sites": [["Nb", "1a", 0, 0, 0], ["Pd", "2g", 0, 0, 0.343], ["Al", "1d", 0.5, 0.5, 0.5], ["Al", "2h", 0.5, 0.5, 0.1904]], "relaxed_in": "r²SCAN", "starting_structure": "a calculated one from the Alexandria database"}, "values": {"sites": {"Nb": {"Vzz_1e21_V_per_m2": 5.84, "asymmetry": 0.0, "isotope": "93Nb", "quadrupole_coupling_size_MHz": 45.2, "highest_NQR_line_MHz": 7.53}, "Pd": {"Vzz_1e21_V_per_m2": 3.37, "asymmetry": 0.0, "isotope": "105Pd", "quadrupole_coupling_size_MHz": 53.7, "highest_NQR_line_MHz": 16.1}, "Al1": {"Vzz_1e21_V_per_m2": -0.32, "asymmetry": 0.0, "Vzz_axis": "along c", "isotope": "27Al", "quadrupole_coupling_size_MHz": 1.15, "highest_NQR_line_MHz": 0.344}, "Al2": {"Vzz_1e21_V_per_m2": -0.74, "asymmetry": 0.0, "Vzz_axis": "along c", "isotope": "27Al", "quadrupole_coupling_size_MHz": 2.61, "highest_NQR_line_MHz": 0.784}}}, "ground_state": {"method": "r²SCAN", "program": "our DFT code", "energy_above_hull_meV_per_atom": 62, "magnetic_order": "none"}, "notes_on_the_results": {"notes": ["By Löwdin's projections, Al1's p orbital along the axis of Vzz holds 0.79 electrons, and the two across it 0.75 each on average; Al2's p orbital along the axis of Vzz holds 0.79 electrons, and the two across it 0.74 each on average. These counts move charge from anions to cations, so they compare only between sites with like neighbours, and to about 0.03 electron. In our tests an imbalance of under 0.2 electron followed the gradient poorly.", "At Nb and Pd, a coarser mesh of k-points may change the gradient by up to a quarter, or by 0.04 × 10²¹ V/m² where it is small."]}, "run_times": {"this_property": ["Our DFT code, r²SCAN single point with electric field gradients (6 atoms, 4,410 k-points): 8 s on 16 vCPUs (AMD EPYC).", "Our DFT code, r²SCAN single point with electric field gradients (6 atoms, 2,048 k-points): 13 s on 4 vCPUs (AMD EPYC).", "Our DFT code, r²SCAN single point (6 atoms, 972 k-points): 11 s on 4 vCPUs (AMD EPYC).", "Together these used 3.7 vCPU-minutes."]}}